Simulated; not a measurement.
{"formula": "Cu2BeSnS4", "space_group": "I-42m", "property": "lattice thermal conductivity", "of": {"temperature_K": 600}, "method": {"name": "the phonons' Boltzmann equation with three-phonon, four-phonon and isotope scattering, and wave-like tunnelling between branches, on forces from r²SCAN", "program": "The DFT code, phono3py 4.13 and FourPhonon 1.3, with our own scripts for the force constants", "known_error": "In our test of r²SCAN near 300 K on 7 crystals with such strongly damped phonons, it was typically a factor of 1.4 from the measured value, and mostly too low."}, "notes": ["The crystal is taken as perfectly ordered, and any mixing of its elements on one kind of site, as in a solid solution, would usually lower the conductivity, and greatly if their masses differ widely.", "The conductivity is a mean over directions, for the perfect lattice as it is at 0 K, whether or not that survives to this temperature.", "The force constants were fitted to the forces in 140 randomly displaced supercells, with Born charges found by perturbation theory with r²SCAN.", "The strongest bonds set the cubic forces' share, which says little of a loosely held atom.", "The carriers' medians are weighted by the heat that each mode carries, and that of the free path needn't be the product of the other two. These medians follow whichever modes still carry the heat, so more scattering can raise them.", "Branches are counted from the lowest at each wavevector.", "The phonons' mesh has 1,210 wavevectors, and a listed mode's share of the heat is that of all its equivalent wavevectors together. The modes nearest Γ also stand for the longer waves that the mesh misses, so their shares, and those of the lowest frequencies, depend on the mesh. The four-phonon rates are sampled at random, so the lifetime and share of a mode that is scattered mostly that way can be far off.", "Tunnelling between branches is in the conductivity, and is left out of the shares of the heat and of the medians.", "The grains' walls are taken to scatter every phonon. The values by axis within one grain have the bulk crystal's tunnelling.", "Wavevectors q are in the reciprocal axes of the conventional cell.", "The values leave out spin–orbit coupling.", "The remaining notes are on the crystal's structure and ground state.", "r²SCAN puts Cu's and Ag's filled d levels too high, so such a compound's gap is typically 0.6 to 1.1 eV too narrow, and can close."], "caution": "Some of these results are doubtful; see the notes after them.", "values": {"conductivity_W_per_m_K": 3.2, "conductivity_by_axis_W_per_m_K": {"a": 3.2, "b": 3.2, "c": 3.1}, "isotopically_pure_conductivity_W_per_m_K": 3.2, "conductivity_in_100_nm_grains_W_per_m_K": 1.9, "conductivity_by_axis_within_one_100_nm_grain_W_per_m_K": {"a": 1.9, "b": 1.9, "c": 1.6}, "frequency_below_which_heat_is_carried_in_100_nm_grains_cm-1": {"50%": 50, "90%": 86}, "percent_of_heat_by_the_lowest_three_branches_in_100_nm_grains": 87, "lattice_thermal_diffusivity_mm2_per_s": 1.5, "isochoric_heat_capacity_MJ_per_m3_K": 2.18, "heat_carriers": {"median_free_path_nm": 58, "median_speed_km_per_s": 2.7, "median_lifetime_ps": 18, "percent_of_heat_capacity_that_carries_half_the_heat": 0.28}, "frequency_below_which_heat_is_carried_cm-1": {"50%": 39, "90%": 74}, "percent_of_heat_by_frequency_cm-1": {"0 to 20": 25, "20 to 30": 13, "30 to 40": 14, "40 to 50": 15, "50 to 60": 12, "60 to 70": 9, "70 to 80": 4, "80 to 90": 3, "over 90": 5}, "percent_of_heat_by_branch": {"1": 40, "2": 28, "3": 25, "4": 1, "5": 1, "6": 1, "7 to 24": 4}, "modes_that_carry_the_most_heat": [{"branch": 1, "at": "q = (1/11, 0, 0)", "equivalent_wavevectors": 4, "frequency_cm-1": 19, "speed_km_per_s": 3.2, "lifetime_ps": 120, "percent_of_heat": 6.5}, {"branch": 1, "at": "q = (1/11, 0, 1/5)", "equivalent_wavevectors": 8, "frequency_cm-1": 20, "speed_km_per_s": 2.3, "lifetime_ps": 110, "percent_of_heat": 5.9}, {"branch": 3, "at": "q = (1/11, 0, 0)", "equivalent_wavevectors": 4, "frequency_cm-1": 30, "speed_km_per_s": 5.0, "lifetime_ps": 38, "percent_of_heat": 5.3}, {"branch": 3, "at": "q = (1/11, 0, 1/5)", "equivalent_wavevectors": 8, "frequency_cm-1": 46, "speed_km_per_s": 5.0, "lifetime_ps": 18, "percent_of_heat": 4.5}, {"branch": 2, "at": "q = (1/11, 0, 0)", "equivalent_wavevectors": 4, "frequency_cm-1": 20, "speed_km_per_s": 3.2, "lifetime_ps": 65, "percent_of_heat": 3.8}, {"branch": 1, "at": "q = (1/11, 1/11, 0)", "equivalent_wavevectors": 4, "frequency_cm-1": 18, "speed_km_per_s": 2.1, "lifetime_ps": 140, "percent_of_heat": 3.1}, {"branch": 3, "at": "q = (0, 0, 1/5)", "equivalent_wavevectors": 2, "frequency_cm-1": 32, "speed_km_per_s": 5.0, "lifetime_ps": 39, "percent_of_heat": 3.0}, {"branch": 1, "at": "q = (0, 0, 1/5)", "equivalent_wavevectors": 2, "frequency_cm-1": 20, "speed_km_per_s": 3.1, "lifetime_ps": 100, "percent_of_heat": 3.0}], "heat_capacity_weighted_anharmonic_linewidth_percent_of_frequency": 5.4, "cubic_forces_at_classical_thermal_displacements_percent_of_harmonic": 28, "four_phonon_percent_of_heat_carrying_phonons_scattering": 20, "tunnelling_percent_of_conductivity": 6}, "structure": {"cell": {"a": 5.23, "c": 10.712}, "sites": [["Cu", "4d", 0, 0.5, 0.25], ["Be", "2a", 0, 0, 0], ["Sn", "2b", 0, 0, 0.5], ["S", "8i", 0.2243, 0.2243, 0.1255]], "relaxed_in": "r²SCAN", "starting_structure": "a calculated one, made by putting other elements into a structure from the Materials Project or the Crystallography Open Database and relaxing it with the learned potential PET-OMat"}, "ground_state": {"method": "r²SCAN", "program": "dft", "energy_above_hull_meV_per_atom": 26, "magnetic_order": "none"}, "notes_on_the_results": {"notes": ["The conductivity would be 26% higher without four-phonon scattering, and unchanged in the relaxation-time approximation.", "Our own correction for the longest sound waves, which phono3py's mesh samples poorly, gives 18% of the conductivity.", "Tunnelling isn't calculated again for the mean values without four-phonon scattering, with one isotope of each element and in grains, but is held at 0.20 W/(m K).", "By the fitted force constants, the lowest optical mode at Γ is 84 cm⁻¹, moving the atoms mostly perpendicular to c, with 44% of its kinetic energy on Cu, 40% on Sn and 15% on S; and the lowest mode of the waves that double the cell, at q = (1/2, 1/2, 0), is 62 cm⁻¹, moving the atoms mostly perpendicular to c, with 79% of its kinetic energy on Cu and 21% on S.", "At 600 K its phonons are strongly damped. Heat then also shifts their frequencies, which is left out, and can change the value by a third or more.", "A separate calculation of its harmonic spectrum, by frozen waves, found no imaginary mode at its own wavevectors."]}, "run_times": {"this_property": ["Drawing of randomly displaced supercells: 1 s on 4 vCPUs (AMD EPYC).", "r²SCAN single point, 144 runs: from 9 s (24 atoms, 45 k-points) to 53 s (40 atoms, 72 k-points) on 16 vCPUs (AMD EPYC), summing to 45 min.", "r²SCAN DFPT permittivity and Born charges with their ground state (8 atoms, 245 k-points, further k-points of its own for the field's response): 51 s on 16 vCPUs (AMD EPYC).", "phono3py and FourPhonon, phonon Boltzmann transport with three-phonon scattering and randomly sampled four-phonon processes, after a fit of force constants to given forces (8 atoms, 1,210 three-phonon q-points): 2.0 min on 16 vCPUs (AMD EPYC).", "Together these used 13 vCPU-hours."]}}